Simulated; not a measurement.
{"formula": "WO2I2", "space_group": "P4/mmm", "property": "relaxed structure and formation energy", "method": {"name": "r²SCAN+rVV10", "program": "our DFT code", "known_error": "On layered crystals in our tests, it missed measured formation enthalpies by 0.08 eV per atom and volumes by 1.9% on average. Its competing phases and elements may have used any of our builds. Put on one zero, their energies agreed within 0.13 meV per atom in nine of ten, but about one magnetic run in fifty ended in another state."}, "notes": ["A learned potential took the relaxation's first steps, and DFT finished it. No distortion of lower symmetry was looked for, except any that an order of spins or orbitals brings, so the crystal may be unstable against one.", "The values with spin–orbit coupling rest on a further run, with no atom moved. All the others leave it out. In our tests on six compounds, our DFT code and VASP differed by 0.01 eV per atom on average in the coupling's effect on the formation energy.", "The hull is built from a list of measured and predicted phases of these elements, in the same method. Most of those were relaxed by a learned potential and then loosely by DFT, which in a few left the potential's cell as it was.", "In our tests the cohesive energies of 22 transition metals missed by 0.4 eV per atom on average, and a compound carries its elements' errors in proportion.", "The states at the Fermi level are averaged over about 0.1 eV.", "The formation energy is relative to bcc W, O₂ molecules and solid I₂."], "caution": "Some of these results are doubtful; see the notes after them.", "values": {"formation_energy_eV_per_atom": -1.329, "energy_above_hull_meV_per_atom": 24, "cohesive_energy_eV_per_atom": 4.73, "band_gap_eV": 0.0, "states_at_fermi_level_per_eV_per_atom": 0.17, "unenhanced_sommerfeld_coefficient_mJ_per_K2_per_mol_of_atoms": 0.39, "density_g_per_cm3": 5.87, "volume_Å3_per_atom": 26.56, "magnetic_order": "none", "formation_energy_with_spin_orbit_eV_per_atom": -1.316, "band_gap_with_spin_orbit_eV": 0.0, "states_at_fermi_level_with_spin_orbit_per_eV_per_atom": 0.2, "dimensions_of_bonding": 2, "is_polar": false, "nearest_neighbours_Å": {"W–O": 1.89, "W–I": 2.7}, "neighbours": {"W": "4 O at 1.89 Å and 2 I at 2.70 Å [WO₄I₂ octahedron]", "O": "2 W at 1.89 Å (180° apart)", "I": "1 W at 2.70 Å"}, "shortest_distances_of_other_pairs_Å": {"W–W": 3.78}, "lowest_mixture_of_other_formulas": [{"formula": "WOI4", "space_group": "I4/m", "share_of_atoms": 0.503, "formation_energy_eV_per_atom": -0.646, "structure_is_from": "our own calculations"}, {"formula": "W18O49", "space_group": "P2/m", "share_of_atoms": 0.432, "formation_energy_eV_per_atom": -2.319, "structure_is_from": "the Materials Project"}, {"formula": "I2", "share_of_atoms": 0.065}], "energy_above_that_mixture_meV_per_atom": -1}, "measured": ["Measured on WO2I2 (monoclinic): density 6.39 g/cm³ (298 K).", "Measured on WO2I2 (phase not stated): density 6.39 g/cm³."], "structure": {"cell": {"a": 3.785, "c": 9.273}, "sites": [["W", "1a", 0, 0, 0], ["O", "2f", 0, 0.5, 0], ["I", "2g", 0, 0, 0.2913]], "relaxed_in": "r²SCAN+rVV10", "before_relaxation": {"source": "a calculated one from the Alexandria database", "space_group": "P4/mmm", "cell": {"a": 3.865, "c": 9.731}, "sites": [["W", "1a", 0, 0, 0], ["O", "2f", 0, 0.5, 0], ["I", "2g", 0, 0, 0.2806]]}}, "notes_on_the_results": {"notes": ["Through its 4 O and 2 I, W shares corners with 4 W (W–O–W 180°).", "The strongest bonds, judged by their lengths, form layers, and the shortest contact between those is I–I at 3.87 Å.", "The crystal lies 24 meV per atom above another structure of this formula, one from our own calculations in space group C2/c. That structure has a formation energy of −1.353 eV per atom and 24.5 Å³ per atom, and is listed with 10 atoms in its primitive cell. On its own mesh of k-points, that structure's gap is zero in r²SCAN+rVV10.", "No lower state came from starting with parallel or opposed spins.", "It has no gap, as the valence and conduction bands overlap, by at least 0.46 eV.", "With spin–orbit coupling it has no gap, as the valence and conduction bands overlap by at least 0.18 eV. Without it there is none, as they overlap by at least 0.46 eV. The two overlaps come from different k-points, so a change in them needn't all be the coupling's.", "Its bands, in r²SCAN+rVV10, touch or overlap only slightly, and that functional can close a real gap."]}, "run_times": {"relaxation_and_ground_state": ["The learned potential PET-MAD, first guess at the structure, which DFT may not use (5 atoms): 10 s on 4 vCPUs (AMD EPYC).", "Our DFT code, r²SCAN+rVV10 single point, 7 runs: from 5 s (5 atoms, 128 k-points, light settings) to 13 s (5 atoms, 128 k-points, spin-polarised, light settings) on 4 vCPUs (Intel Xeon), summing to 60 s.", "Our DFT code, r²SCAN+rVV10 relaxation (5 atoms, 294 k-points, 6 steps): 13 s on 4 vCPUs (Intel Xeon).", "Our DFT code, r²SCAN+rVV10 relaxation (5 atoms, 648 k-points, 4 steps): 4 s on 16 vCPUs (AMD EPYC).", "Our DFT code, r²SCAN+rVV10 single point with band energies, 2 runs (5 atoms, 384 k-points): 10 s (bands at 14 k-points) and 14 s (bands at 160 k-points) on 4 vCPUs (Intel Xeon).", "Our DFT code, r²SCAN+rVV10 single point with band energies (5 atoms, 384 k-points, bands at 513 k-points): 9 s on 16 vCPUs (Intel Xeon).", "Our DFT code, r²SCAN+rVV10 single point with density of states (5 atoms, 128 k-points, 1,024-point k-mesh for the density of states): 11 s on 4 vCPUs (Intel Xeon).", "Our DFT code, r²SCAN+rVV10+SOC single point with density of states (5 atoms, 128 k-points, 1,024-point k-mesh for the density of states): 10 s on 16 vCPUs (AMD EPYC).", "Our DFT code, r²SCAN+rVV10+SOC single point with band energies (5 atoms, 128 k-points, bands at 12 k-points): 11 s on 4 vCPUs (Intel Xeon).", "Together these used 15 vCPU-minutes."]}}